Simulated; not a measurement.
{"formula": "CaH2", "space_group": "Pnma", "property": "point defect", "of": {"defect": "Ca vacancy"}, "method": {"name": "r²SCAN supercell at one k-point, searched from several starting structures in PBEsol, corrected for its size, and set against HSE06's band edges", "program": "VASP 6.6.1, with our DFT code for the band edges and the permittivity, and pydefect 0.10.1 for the correction"}, "notes": ["Charges from +2 to −2 were calculated, in a supercell of 72 atoms whose images lie 9.6 Å apart. There, at one mean-value k-point, away from Γ, VASP relaxed 38 defect structures with PBEsol, and then, with r²SCAN, the best at each charge that the defect held. A relaxation stops, often at its first step in the second functional, once it is predicted to gain under 4 meV more in the first or 8 meV in the second, and that gain is counted. One that runs out of steps may have up to 50 meV left. The size correction (after Kumagai and Oba) uses a static permittivity of 10.5 to 11.1 by axis.", "H₂ is taken as no richer than at 1000 K and 1 bar, and all else is at 0 K.", "The remaining notes are on the crystal's structure and ground state.", "The gap in r²SCAN is typically 20 to 30% too narrow, by our tests."], "caution": "Some of these results are doubtful; see the notes after them.", "structure": {"cell": {"a": 5.888, "b": 3.555, "c": 6.759}, "sites": [["Ca", "4c", 0.2392, 0.25, 0.1111], ["H", "4c", 0.3557, 0.25, 0.4278], ["H", "4c", 0.4737, 0.25, 0.8238]], "relaxed_in": "r²SCAN", "starting_structure": "a measured one from the Crystallography Open Database"}, "values": {"host_band_gap_eV": 4.05, "stable_charges": [2, 0, -2], "transition_levels": [{"charges": "+2/0", "above_valence_band_eV": 1.64, "below_conduction_band_eV": 2.42}, {"charges": "0/-2", "above_valence_band_eV": 2.31, "below_conduction_band_eV": 1.74}], "formation_energy_with_fermi_level_at_valence_band_top_eV": {"+2": 0.38, "+1": 2.77, "0": 3.65, "-2": 8.28}, "formation_energy_with_fermi_level_in_mid_gap_eV": 3.65, "growth_for_these_energies": {"favours_the_defect": "most", "chemical_potentials_from_elements_at_0_K_eV": {"Ca": -0.6}, "in_equilibrium_with": ["H₂ gas at 1000 K and 1 bar"]}, "opposite_growth": {"chemical_potentials_from_elements_at_0_K_eV": {"Ca": 0.0}, "in_equilibrium_with": ["elemental Ca"], "adds_to_formation_energy_eV": 0.6}}, "ground_state": {"method": "r²SCAN", "program": "our DFT code", "energy_above_hull_meV_per_atom": 0, "magnetic_order": "none"}, "notes_on_the_results": {"notes": ["Aligned by the mean electrostatic potential, HSE06's valence-band top lies 0.34 eV below r²SCAN's, and its conduction-band bottom 0.21 eV above r²SCAN's, whose gap is 3.50 eV with the supercell's settings. Unless it is said below, a deep level stays put while those edges move, so its depth changes by that edge's shift.", "The level (+2/0) takes more than one electron at once (negative U), and there the charge +1 lies 0.75 eV higher. The level (0/−2) takes more than one electron at once (negative U), and there the charge −1 lies 0.68 eV higher with its hole self-trapped (and its self-interaction taken out).", "At a charge of −2, its 9 nearest H (at first 2.24 to 2.61 Å away) move by 0.1 to 0.4 Å outwards. At a charge of 0, one H atom nearby moves 2.1 Å, and then has 1 H at 0.77 Å. At a charge of +2, one H atom nearby moves 3.4 Å, into the empty site, and then has 1 H at 0.83 Å, while one other H atom moves 2.1 Å, and 4 atoms have between them formed 2 H–H bonds of 0.77 to 0.83 Å.", "At a charge of 0 or above, the vacancy's holes can bond the anions around it in many ways. So further starting structures brought those anions together, or moved one towards the empty site. The most promising new structures, if any, were also relaxed in r²SCAN, and count where it finds them clearly lower. A still lower one isn't ruled out. At a charge of −1 the hole is trapped on the sites of two H that were 3.02 Å apart and have joined into H₂, and its level is taken to move with the valence-band top. The orbital beside those two H is unlike the valence band's, so a better functional would move the two differently, and the energy is less certain than usual. Zero-point motion, which is large for H, is left out.", "With the Fermi level at the valence-band top, the formation energy is 6.65 eV at a charge of −1. By these runs that charge is never stable.", "Only the nearest neighbours are listed, so longer bonds may be left out. HSE06 often makes so wide a gap too narrow, by a few tenths of an eV or, in the widest, by over 2 eV, so levels may lie further from one edge or both than is given, and one just inside the true gap may be missed. The edges' error also passes into the formation energies of charged states, and of those with a shallow or localised carrier.", "The remaining notes are on the crystal's structure and ground state.", "Only estimates put some other structures of this formula higher, so one may still be lower. They rest partly on a stored DFT result in VASP's r²SCAN, shifted by a fit to the scale of our DFT code's r²SCAN, and partly on a structure that a learned potential relaxed, and DFT didn't."], "on_the_method": {"known_error": "This sort of defect wasn't checked systematically, but donors' levels deeper than 0.1 eV were 0.4 eV from measured ones on average, and anion vacancies' 0.6 eV; formation energies were 0.5 eV off for Schottky and Frenkel pairs, nearly all in halides, and a like calculation of neutral oxygen vacancies was 0.8 eV off."}}, "run_times": {"this_property": ["Our DFT code, r²SCAN single point (12 atoms, 60 k-points): 5 s on 4 vCPUs (AMD EPYC).", "Our DFT code, HSE06 single point with band energies (12 atoms, 54 k-points, bands at 5 k-points): 27 s on 16 vCPUs (AMD EPYC).", "Our DFT code, r²SCAN single point with band energies (12 atoms, 160 k-points, bands at 4 k-points): 8 s on 4 vCPUs (AMD EPYC).", "Our DFT code, r²SCAN DFPT Γ-point phonons, permittivity and Born charges with their ground state (12 atoms, 60 k-points, further k-points of its own for the field's response): 12 s on 16 vCPUs (AMD EPYC).", "pydefect, finite-size charge corrections, 43 runs: 2 to 7 s each on 4 vCPUs, summing to 2.2 min.", "Its runs, timed or not, include those on the perfect crystal, and any on an element, but not those behind its hull of competing phases."]}}